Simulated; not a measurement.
{"material": "amorphous SiO₂/largely crystalline HfO₂ with an oxide layer of 75% Nb and 25% Ba", "family": "dipole layers between amorphous silica and largely crystalline hafnia", "design": {"dopant": "Nb", "codopant": "Ba", "share": 25}, "added_cations_1e14_per_cm2": {"Ba": 1.81, "Nb": 5.44}, "method": "Learned potentials made this structure. NEP89 quenched the two films, and PET-MAD relaxed them, and then, with every mass set to 25 u, melted the middle of the stack at 5000 K, held it at 3200 K for 4.5 ps, cooled it to 1400 K in 9 ps and then to 100 K, and relaxed it. r²SCAN at 500 eV (PAW, Γ point, dipole correction) then relaxed it for up to 12 steps, towards 0.12 eV/Å. Atoms tagged 0 stayed where the potentials put them, and those tagged 2 moved as one body. The undoped stacks' and crystalline oxides' values were calculated beforehand in the DFT code, with the same PAW files. A threshold shift is the vacuum step of a blank, which is the same stack with a layer of HfO₂, less this stack's.", "check_against_measurements": "This method missed its check: for six elements, differences between mean shifts were 0.32 V off, where 0.25 was allowed and predicting no change gives 0.44. That supports a large change's direction, and not its size. The other quantities are unchecked. No measured shift was compared for Ba. No measured shift was compared for Nb.", "limits": "There is no silicon channel, gate metal or fixed charge, and the layer was put at the interface by hand. The potentials have no explicit long-range electrostatics. PET-MAD's energies favour large dipoles more than r²SCAN's do, so it probably exaggerates differences between layers. The slab's free faces can set its gap. The melt's height is fixed by an assumed volume for each oxide, which the added thickness mostly repeats.", "note": "This is one small glass. Its step scatters from glass to glass by 0.6 to 1.2 V, depending on the layer, so only the mean of many is a prediction. A state's shares are as the DFT code divides it among the atoms, and another division would give other shares.", "zero_of_the_shifts": "The blank only adds HfO₂ to HfO₂, which should shift nothing, yet its vacuum step lies 0.26 ± 0.05 V from that of the stack with no layer, for an unknown cause. So the zero of these shifts is unsure by about that much, and those from the blank were mostly more negative than the measured ones.", "threshold_shift_of_all_cells_V": {"mean": -0.672, "standard_error": 0.066, "cells": 127, "mean_from_the_stack_with_no_layer": -0.406}, "r2SCAN": {"vacuum_step_hafnia_less_silica_eV": -1.354, "slab_gap_eV": 3.024, "highest_filled_state_shares": {"O": 0.95, "Si": 0.05, "Hf": 0.0, "Nb": 0.0, "Ba": 0.0}, "lowest_empty_state_shares": {"O": 0.31, "Si": 0.0, "Hf": 0.06, "Nb": 0.62, "Ba": 0.0}, "threshold_shift_V": 0.078, "largest_force_left_eV_per_angstrom": 0.067, "dopants": {"Ba": {"effective_coordination_number": 4.67, "oxygen_bond_angstrom": 2.714, "share_of_its_oxygens_on_Si": 0.9, "share_of_its_oxygens_on_Hf": 0.2}, "Nb": {"effective_coordination_number": 4.73, "oxygen_bond_angstrom": 1.931, "share_of_its_oxygens_on_Si": 0.29, "share_of_its_oxygens_on_Hf": 0.64}}, "Si_O_Si_bridges": 43, "oxygens_on_one_Si": 11, "O_O_bonds": 0}, "structure_from_the_learned_potentials": {"cell_angstrom": [10.5, 10.5, 30.0], "elements": "O O O O O O Si O Si Si Si O O O O O Si Si Si O O O O O O Si Si Si O O O Si O O O O Si O O O O Si O O O O Si Si O O Si Si O O Si O O O O O Si Si Si Si O O O Si O O O Si O O Hf O O Hf Hf Hf O O O Hf O O O O Hf O O O Hf O O Hf O O O O Hf O Hf O O Hf O O O O O O Hf Hf Hf O Hf Hf O O O Hf Hf O Hf O O O Hf O Hf O O O O O O O O Hf Hf O O Hf O O O O O O O Nb Nb O O O Ba Ba O Nb O Nb Nb O O O Nb O O", "tags": "0100011001001011101011011001110111101000011011110111000011000001101010102222111211211221221221212221112212222111221111111222111212112121212222111111111111111111111111111", "positions_angstrom": [[2.609, 7.785, 8.363], [6.644, 7.773, 11.99], [5.663, 5.964, 8.58], [4.306, 8.141, 6.415], [8.296, 1.01, 6.252], [6.978, 9.977, 13.375], [8.669, 2.1, 11.665], [8.242, 5.737, 7.575], [5.286, 4.387, 8.514], [9.897, 4.868, 11.78], [10.488, 8.053, 6.529], [6.395, 3.799, 7.504], [2.445, 10.413, 14.05], [2.153, 3.563, 5.795], [5.319, 3.928, 10.08], [1.372, 10.093, 9.028], [5.44, 2.308, 14.024], [8.825, 5.439, 6.089], [1.292, 8.504, 9.0], [3.838, 4.085, 7.852], [4.853, 1.384, 10.226], [0.605, 8.225, 13.004], [0.274, 1.742, 6.085], [7.13, 2.462, 11.278], [4.585, 9.502, 12.492], [6.728, 1.001, 6.582], [0.624, 3.317, 6.329], [3.72, 7.293, 15.389], [7.779, 6.955, 9.791], [9.337, 1.545, 10.35], [6.477, 1.127, 8.21], [5.695, 0.263, 9.375], [0.633, 5.437, 12.694], [6.454, 9.979, 10.608], [4.856, 2.759, 12.505], [6.797, 8.0, 7.599], [0.998, 3.708, 9.479], [1.538, 8.068, 6.011], [9.853, 0.628, 8.279], [2.889, 5.972, 6.34], [6.051, 10.086, 6.158], [0.179, 8.838, 11.593], [1.171, 2.088, 9.84], [4.785, 4.361, 5.435], [2.751, 6.646, 14.252], [2.286, 4.353, 10.171], [4.009, 9.996, 13.981], [0.19, 0.74, 9.691], [9.567, 6.902, 5.791], [10.249, 4.524, 10.224], [6.2, 9.356, 12.118], [8.057, 7.277, 11.324], [9.976, 4.324, 5.759], [4.895, 9.647, 8.479], [7.15, 6.618, 8.392], [6.222, 2.207, 5.598], [7.716, 1.406, 16.449], [1.129, 7.956, 10.54], [7.487, 4.775, 5.326], [0.604, 3.731, 7.883], [3.409, 4.463, 6.318], [5.507, 8.925, 7.161], [6.265, 3.812, 5.884], [5.563, 2.624, 11.017], [8.548, 9.642, 18.678], [0.049, 7.833, 8.181], [9.429, 3.406, 12.338], [2.859, 7.511, 6.779], [8.656, 5.915, 11.944], [9.984, 9.557, 6.18], [8.903, 1.005, 12.813], [9.77, 0.587, 6.672], [8.757, 3.61, 22.66], [1.764, 8.861, 22.667], [7.007, 10.275, 23.146], [3.507, 1.215, 24.674], [4.943, 10.33, 18.94], [1.277, 3.594, 16.658], [1.893, 3.46, 20.468], [5.259, 2.362, 24.248], [6.473, 2.83, 18.811], [8.707, 4.915, 18.535], [3.512, 8.906, 24.625], [10.382, 5.704, 19.403], [8.108, 9.389, 15.66], [1.76, 6.139, 22.858], [7.01, 6.466, 24.67], [6.76, 4.991, 20.871], [7.008, 5.025, 23.144], [1.759, 3.612, 22.663], [9.973, 0.618, 14.985], [5.262, 3.608, 22.661], [3.508, 10.274, 23.149], [1.212, 4.259, 18.694], [8.758, 8.859, 22.664], [7.148, 6.093, 19.228], [0.01, 6.466, 24.672], [5.257, 0.888, 22.86], [7.009, 1.216, 24.67], [1.674, 2.412, 15.082], [8.977, 5.458, 16.394], [10.104, 7.03, 17.475], [8.758, 2.363, 24.245], [3.51, 3.657, 24.619], [1.256, 7.195, 19.42], [1.761, 7.61, 24.25], [1.759, 0.889, 22.859], [0.008, 1.217, 24.672], [3.511, 6.464, 24.67], [1.454, 1.538, 19.977], [4.988, 6.243, 15.616], [3.805, 7.684, 20.496], [0.009, 10.276, 23.148], [3.509, 5.025, 23.144], [8.512, 8.866, 20.594], [7.117, 4.388, 16.535], [2.111, 8.56, 20.664], [1.428, 8.087, 17.538], [6.653, 7.893, 19.869], [1.033, 8.228, 15.526], [3.747, 2.48, 19.541], [5.26, 7.611, 24.246], [1.759, 2.362, 24.248], [0.008, 8.907, 24.623], [5.214, 9.11, 20.542], [3.413, 10.205, 21.014], [9.604, 3.555, 16.597], [8.759, 0.886, 22.857], [10.498, 0.581, 18.945], [5.257, 8.86, 22.661], [1.306, 0.56, 15.727], [8.958, 6.96, 20.15], [5.26, 6.137, 22.855], [9.095, 1.937, 18.968], [7.006, 8.908, 24.62], [0.289, 4.733, 21.037], [7.009, 3.659, 24.622], [3.492, 4.629, 20.947], [0.006, 3.658, 24.619], [0.009, 5.026, 23.145], [8.76, 7.611, 24.249], [8.76, 6.138, 22.858], [10.383, 9.791, 20.744], [5.234, 3.84, 20.182], [9.27, 6.643, 14.776], [4.972, 3.442, 15.057], [0.442, 10.396, 11.246], [0.69, 5.35, 15.78], [4.777, 0.876, 14.372], [7.03, 2.171, 14.093], [9.108, 8.501, 11.377], [8.767, 8.609, 17.134], [0.627, 6.814, 14.353], [3.137, 7.41, 16.894], [5.391, 5.173, 18.563], [0.105, 9.711, 17.274], [1.811, 2.055, 12.468], [3.06, 6.227, 11.451], [0.839, 1.686, 17.419], [5.054, 4.646, 16.553], [6.994, 10.092, 21.09], [3.336, 0.699, 18.855], [8.144, 0.606, 14.516], [7.633, 7.082, 17.305], [4.316, 8.742, 14.961], [3.324, 4.169, 16.93], [7.974, 2.731, 17.664], [2.012, 9.613, 18.902], [3.099, 0.589, 17.053]]}, "structure_after_r2SCAN": {"cell_angstrom": [10.5, 10.5, 30.0], "elements": "O O O O O O Si O Si Si Si O O O O O Si Si Si O O O O O O Si Si Si O O O Si O O O O Si O O O O Si O O O O Si Si O O Si Si O O Si O O O O O Si Si Si Si O O O Si O O O Si O O Hf O O Hf Hf Hf O O O Hf O O O O Hf O O O Hf O O Hf O O O O Hf O Hf O O Hf O O O O O O Hf Hf Hf O Hf Hf O O O Hf Hf O Hf O O O Hf O Hf O O O O O O O O Hf Hf O O Hf O O O O O O O Nb Nb O O O Ba Ba O Nb O Nb Nb O O O Nb O O", "tags": "0100011001001011101011011001110111101000011011110111000011000001101010102222111211211221221221212221112212222111221111111222111212112121212222111111111111111111111111111", "positions_angstrom": [[2.609, 7.785, 8.363], [6.612, 7.698, 11.938], [5.663, 5.964, 8.58], [4.306, 8.141, 6.415], [8.296, 1.01, 6.252], [6.887, 9.88, 13.337], [8.641, 2.048, 11.657], [8.242, 5.737, 7.575], [5.286, 4.387, 8.514], [9.853, 4.795, 11.757], [10.488, 8.053, 6.529], [6.395, 3.799, 7.504], [2.389, 10.256, 13.935], [2.153, 3.563, 5.795], [5.315, 3.915, 10.071], [1.374, 10.086, 9.022], [5.386, 2.189, 13.957], [8.825, 5.439, 6.089], [1.29, 8.502, 8.991], [3.838, 4.085, 7.852], [4.831, 1.362, 10.194], [0.569, 8.13, 12.965], [0.274, 1.742, 6.085], [7.115, 2.418, 11.228], [4.528, 9.382, 12.392], [6.728, 1.001, 6.582], [0.624, 3.317, 6.329], [3.67, 7.163, 15.307], [7.808, 6.936, 9.773], [9.362, 1.547, 10.353], [6.477, 1.127, 8.21], [5.698, 0.253, 9.362], [0.604, 5.361, 12.645], [6.45, 9.954, 10.586], [4.82, 2.695, 12.454], [6.797, 8.0, 7.599], [0.993, 3.675, 9.474], [1.538, 8.068, 6.011], [9.853, 0.628, 8.279], [2.889, 5.972, 6.34], [6.051, 10.086, 6.158], [0.152, 8.802, 11.581], [1.187, 2.057, 9.814], [4.785, 4.361, 5.435], [2.693, 6.52, 14.173], [2.27, 4.324, 10.18], [3.954, 9.862, 13.885], [0.191, 0.722, 9.687], [9.567, 6.902, 5.791], [10.223, 4.453, 10.214], [6.152, 9.272, 12.056], [8.049, 7.233, 11.309], [9.976, 4.324, 5.759], [4.895, 9.647, 8.479], [7.15, 6.618, 8.392], [6.222, 2.207, 5.598], [7.629, 1.258, 16.348], [1.106, 7.939, 10.519], [7.487, 4.775, 5.326], [0.604, 3.731, 7.883], [3.409, 4.463, 6.318], [5.507, 8.925, 7.161], [6.265, 3.812, 5.884], [5.553, 2.596, 10.982], [8.411, 9.449, 18.558], [0.049, 7.833, 8.181], [9.369, 3.358, 12.354], [2.859, 7.511, 6.779], [8.629, 5.859, 11.917], [9.984, 9.557, 6.18], [8.824, 0.903, 12.758], [9.77, 0.587, 6.672], [8.632, 3.386, 22.531], [1.639, 8.637, 22.538], [6.882, 10.051, 23.016], [3.382, 0.991, 24.545], [4.836, 10.102, 18.806], [1.165, 3.413, 16.537], [1.778, 3.25, 20.345], [5.134, 2.138, 24.119], [6.371, 2.651, 18.71], [8.619, 4.685, 18.421], [3.388, 8.682, 24.496], [10.283, 5.496, 19.29], [8.025, 9.22, 15.565], [1.635, 5.915, 22.728], [6.885, 6.242, 24.54], [6.658, 4.787, 20.758], [6.884, 4.8, 23.015], [1.635, 3.387, 22.534], [9.892, 0.42, 14.91], [5.137, 3.384, 22.532], [3.383, 10.05, 23.02], [1.096, 4.047, 18.575], [8.634, 8.635, 22.534], [7.051, 5.874, 19.103], [-0.114, 6.241, 24.543], [5.133, 0.663, 22.731], [6.884, 0.992, 24.541], [1.585, 2.232, 14.968], [8.876, 5.29, 16.266], [10.016, 6.821, 17.371], [8.633, 2.138, 24.116], [3.385, 3.433, 24.49], [1.164, 6.979, 19.322], [1.636, 7.386, 24.12], [1.634, 0.665, 22.73], [-0.116, 0.993, 24.543], [3.386, 6.24, 24.541], [1.354, 1.333, 19.85], [4.919, 6.098, 15.53], [3.684, 7.48, 20.391], [-0.116, 10.052, 23.019], [3.384, 4.8, 23.015], [8.392, 8.652, 20.464], [6.998, 4.224, 16.478], [1.998, 8.36, 20.543], [1.335, 7.886, 17.448], [6.539, 7.666, 19.751], [0.981, 8.1, 15.447], [3.647, 2.279, 19.419], [5.135, 7.387, 24.116], [1.634, 2.138, 24.118], [-0.117, 8.683, 24.494], [5.106, 8.89, 20.411], [3.306, 10.001, 20.883], [9.504, 3.388, 16.464], [8.634, 0.662, 22.728], [10.396, 0.388, 18.817], [5.132, 8.635, 22.532], [1.233, 0.373, 15.605], [8.851, 6.748, 20.028], [5.135, 5.912, 22.726], [9.011, 1.762, 18.865], [6.882, 8.684, 24.491], [0.17, 4.519, 20.914], [6.884, 3.435, 24.493], [3.372, 4.416, 20.832], [-0.119, 3.434, 24.49], [-0.116, 4.802, 23.016], [8.635, 7.387, 24.12], [8.635, 5.914, 22.729], [10.258, 9.588, 20.614], [5.121, 3.642, 20.091], [9.203, 6.522, 14.693], [4.878, 3.3, 14.989], [0.427, 10.361, 11.24], [0.628, 5.193, 15.672], [4.699, 0.759, 14.268], [6.971, 2.068, 14.022], [9.079, 8.473, 11.378], [8.672, 8.42, 17.021], [0.567, 6.683, 14.281], [3.071, 7.278, 16.806], [5.262, 4.989, 18.485], [-0.01, 9.491, 17.186], [1.896, 2.013, 12.387], [3.014, 6.26, 11.424], [0.729, 1.493, 17.288], [4.944, 4.498, 16.475], [6.871, 9.874, 20.964], [3.242, 0.495, 18.745], [8.067, 0.48, 14.459], [7.552, 6.87, 17.202], [4.276, 8.606, 14.86], [3.214, 4.011, 16.838], [7.884, 2.579, 17.588], [1.901, 9.415, 18.785], [2.993, 0.392, 16.944]]}, "run_times": ["melt and quench of 2 cells with the learned potential PET-MAD, 64 runs (169 atoms): 2,236 to 5,344 s each on 4 vCPUs (AMD EPYC, Intel Xeon).", "r²SCAN relaxation, 127 runs (169 atoms): 127 to 1,087 s each on 16 vCPUs (AMD EPYC, Intel Xeon).", "HSE06 single point, 4 runs (169 atoms): 777 to 958 s each on 16 vCPUs (Intel Xeon)."]}